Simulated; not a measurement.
{"formula": "BaCaZnF6", "space_group": "Imma", "property": "phonon spectrum", "method": {"name": "harmonic phonons by finite displacements in r²SCAN", "program": "Our DFT code for the forces and phonopy 4.13 for the interpolation, with our own scripts for the force constants and sums", "known_error": "In our tests of r²SCAN, 11 of 136 crystals with a measured structure had an imaginary mode, and in 7 crystals whose lowest mode was at 20i to 73i cm⁻¹, VASP's lay within 9 cm⁻¹ of it."}, "notes": ["The force constants are from frozen waves at 5 distinct wavevectors, on a superlattice that is at least 14 Å across.", "The LO–TO splitting is from Born charges and ε∞ found by perturbation theory in our DFT code with r²SCAN.", "The zone's boundary is listed only where a wave doubles the cell.", "The dispersion's lines are in the reciprocal axes of the conventional cell, and run from Γ up to the wave that doubles the primitive cell. A point with * is interpolated, which is least sure for the lowest branches, and can make a real mode imaginary. At ζ = 0 the longitudinal modes have their shift for that direction.", "A negative frequency is an imaginary one.", "Wavevectors q are in the reciprocal axes of the conventional cell.", "The remaining notes are on the crystal's structure and ground state.", "The gap of a halide in r²SCAN is typically 25 to 35% too narrow, by our tests."], "caution": "Some of these results are doubtful; see the notes after them.", "structure": {"cell": {"a": 7.146, "b": 7.309, "c": 10.106}, "sites": [["Ba", "4e", 0, 0.25, 0.5859], ["Ca", "4a", 0, 0, 0], ["Zn", "4c", 0.25, 0.25, 0.25], ["F", "4e", 0, 0.25, 0.1511], ["F", "4e", 0, 0.25, 0.8663], ["F", "16j", 0.201, 0.0568, 0.3845]], "relaxed_in": "r²SCAN", "starting_structure": "a calculated one from the Alexandria database"}, "values": {"has_imaginary_modes": true, "most_imaginary_frequency_cm-1": -56, "most_imaginary_at": "q = (0, 1/2, 1/2)", "highest_frequency_cm-1": 514, "optical_frequencies_at_gamma_cm-1": [34, 50, 82, 85, 85, 88, 89, 103, 108, 111, 117, 140, 145, 145, 146, 152, 157, 161, 169, 178, 182, 189, 190, 192, 206, 212, 226, 227, 230, 234, 236, 237, 247, 276, 280, 283, 286, 305, 316, 327, 335, 339, 349, 390, 393, 402, 407, 454, 472, 491, 492], "frequencies_at_zone_boundary_cm-1": {"q = (0, 1/2, 1/2)": [-56, -52, 64, 67, 67, 68, 80, 80, 101, 103, 116, 120, 126, 129, 142, 146, 146, 151, 156, 161, 166, 169, 176, 182, 189, 194, 196, 206, 211, 214, 218, 225, 235, 239, 244, 261, 278, 285, 290, 293, 299, 307, 330, 360, 360, 377, 383, 396, 399, 428, 470, 478, 486, 503], "q = (0, 0, 1)": [23, 41, 41, 58, 66, 74, 76, 79, 82, 85, 91, 97, 117, 125, 136, 145, 146, 158, 165, 171, 173, 175, 177, 180, 185, 187, 199, 201, 204, 205, 215, 230, 231, 241, 246, 249, 263, 280, 297, 299, 315, 327, 348, 352, 362, 374, 375, 379, 388, 456, 459, 462, 493, 512], "q = (1/2, 0, 1/2)": [30, 55, 58, 62, 67, 70, 72, 86, 89, 97, 103, 105, 111, 127, 132, 137, 140, 142, 147, 148, 171, 171, 175, 180, 189, 201, 211, 215, 218, 219, 227, 231, 239, 242, 247, 277, 278, 283, 300, 306, 315, 323, 333, 343, 345, 348, 354, 390, 438, 440, 446, 449, 498, 510], "q = (1/2, 1/2, 0)": [38, 38, 60, 60, 68, 68, 74, 74, 99, 99, 108, 108, 118, 118, 130, 130, 144, 144, 152, 152, 167, 167, 186, 186, 187, 187, 205, 205, 225, 225, 232, 232, 249, 249, 256, 256, 276, 276, 284, 284, 310, 310, 340, 340, 363, 363, 376, 376, 442, 442, 448, 448, 503, 503]}, "dispersion_cm-1": {"(ζ, 0, 0)": {"ζ = 0": [0, 0, 0, 34, 80, 82, 85, 85, 88, 89, 103, 111, 113, 117, 140, 145, 145, 146, 152, 157, 163, 174, 178, 182, 190, 192, 206, 212, 226, 227, 230, 234, 236, 237, 247, 276, 281, 283, 286, 305, 316, 327, 329, 335, 339, 349, 390, 393, 402, 444, 454, 472, 491, 492], "ζ = 1/2*": [29, 44, 63, 67, 68, 69, 79, 84, 88, 89, 93, 99, 112, 119, 127, 139, 142, 142, 144, 170, 171, 171, 176, 178, 187, 201, 205, 214, 221, 222, 227, 230, 238, 243, 246, 261, 278, 282, 304, 309, 316, 320, 343, 346, 347, 352, 384, 391, 401, 411, 457, 469, 493, 512], "ζ = 1": [23, 41, 41, 58, 66, 74, 76, 79, 82, 85, 91, 97, 117, 125, 136, 145, 146, 158, 165, 171, 173, 175, 177, 180, 185, 187, 199, 201, 204, 205, 215, 230, 231, 241, 246, 249, 263, 280, 297, 299, 315, 327, 348, 352, 362, 374, 375, 379, 388, 456, 459, 462, 493, 512]}, "(0, ζ, 0)": {"ζ = 0": [0, 0, 0, 34, 50, 82, 85, 85, 88, 89, 103, 108, 111, 135, 140, 145, 145, 146, 152, 161, 164, 169, 178, 182, 189, 192, 206, 209, 212, 226, 227, 230, 234, 236, 237, 247, 276, 283, 286, 297, 305, 327, 335, 339, 349, 354, 393, 402, 407, 454, 472, 481, 491, 492], "ζ = 1/2*": [-54, -54, 54, 63, 74, 76, 80, 81, 103, 107, 109, 116, 130, 131, 132, 142, 149, 149, 153, 163, 166, 170, 173, 180, 184, 189, 197, 204, 205, 220, 226, 235, 237, 240, 245, 262, 270, 283, 289, 296, 310, 318, 319, 327, 360, 371, 376, 401, 425, 449, 466, 467, 484, 504], "ζ = 7/12*": [-55, -51, 58, 69, 71, 76, 76, 84, 95, 104, 105, 124, 126, 129, 137, 144, 146, 152, 156, 158, 169, 170, 171, 179, 183, 188, 199, 204, 210, 218, 223, 231, 235, 239, 250, 257, 270, 283, 286, 297, 318, 318, 323, 334, 351, 373, 374, 399, 417, 461, 463, 464, 480, 506], "ζ = 1": [23, 41, 41, 58, 66, 74, 76, 79, 82, 85, 91, 97, 117, 125, 136, 145, 146, 158, 165, 171, 173, 175, 177, 180, 185, 187, 199, 201, 204, 205, 215, 230, 231, 241, 246, 249, 263, 280, 297, 299, 315, 327, 348, 352, 362, 374, 375, 379, 388, 456, 459, 462, 493, 512]}, "(0, 0, ζ)": {"ζ = 0": [0, 0, 0, 34, 50, 85, 85, 88, 89, 94, 103, 108, 111, 117, 140, 145, 146, 152, 157, 158, 161, 169, 178, 183, 189, 190, 192, 212, 223, 226, 227, 230, 236, 237, 247, 252, 281, 283, 286, 302, 305, 316, 328, 335, 349, 369, 390, 393, 407, 454, 468, 472, 491, 492], "ζ = 1/2*": [18, 41, 42, 50, 56, 64, 73, 79, 91, 102, 108, 110, 115, 129, 131, 143, 148, 153, 157, 168, 168, 168, 173, 174, 185, 187, 195, 206, 215, 217, 219, 226, 231, 240, 248, 272, 273, 284, 293, 306, 315, 319, 323, 339, 350, 352, 375, 396, 436, 441, 461, 463, 493, 504], "ζ = 1": [23, 41, 41, 58, 66, 74, 76, 79, 82, 85, 91, 97, 117, 125, 136, 145, 146, 158, 165, 171, 173, 175, 177, 180, 185, 187, 199, 201, 204, 205, 215, 230, 231, 241, 246, 249, 263, 280, 297, 299, 315, 327, 348, 352, 362, 374, 375, 379, 388, 456, 459, 462, 493, 512]}}, "density_of_states": {"bin_width_cm-1": 40, "percent_of_modes": [2, 10, 11, 12, 12, 14, 7, 8, 6, 5, 3, 4, 4], "percent_imaginary": 1.2}, "mean_frequency_cm-1": null, "zero_point_energy_meV_per_atom": null, "vibrational_entropy_J_per_K_mol_atoms": null, "isochoric_heat_capacity_J_per_K_mol_atoms": null}, "ground_state": {"method": "r²SCAN", "program": "our DFT code", "energy_above_hull_meV_per_atom": 61, "magnetic_order": "none"}, "notes_on_the_results": {"notes": ["There are imaginary modes at 1 of the 5 wavevectors that were calculated. The lowest calculated mode is 56i cm⁻¹ at q = (0, 1/2, 1/2). It has 70% of its kinetic energy on F and 21% on Ba. F moves furthest. So the crystal would distort at 0 K, unless zero-point motion prevents it. Heat can make such a structure stable, which harmonic phonons can't show.", "The optical frequencies at Γ are without the shift of the longitudinal modes, which takes none above the highest.", "The sums over the modes don't count as values, since they need every mode to be real. With every imaginary mode, which is 1.2% of all, taken as a real one of the same size, the sums over the zone give a mean frequency of 224 cm⁻¹, a zero-point energy of 41.6 meV per atom, and at 298 K an entropy of 29.3 and a heat capacity of 22.2 J/(K·mol of atoms)."]}, "run_times": {"this_property": ["Our DFT code, r²SCAN single point, 21 runs (18 atoms, 4×4×4 k-mesh): 15 to 30 s each on 4 vCPUs, summing to 8.3 min.", "Our DFT code, r²SCAN single point, 56 runs (36 atoms, 32 k-points): 9 to 31 s each on 16 vCPUs, summing to 16 min.", "Our DFT code, r²SCAN DFPT permittivity and Born charges with their ground state (18 atoms, 48 k-points, further k-points of its own for the field's response): 15 s on 16 vCPUs (AMD EPYC).", "phonopy, phonon spectrum and thermal properties from given force constants (18 atoms): 16 s on 4 vCPUs (Intel Xeon).", "phonopy, phonon density of states from given force constants (18 atoms): 6 s on 4 vCPUs (Intel Xeon).", "phonopy, phonon dispersion from given force constants (18 atoms): 2 s on 4 vCPUs (Intel Xeon).", "Together these used 4.8 vCPU-hours."]}}